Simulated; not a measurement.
{"formula": "TlCeMnS3", "space_group": "Pnma", "property": "relaxed structure and formation energy", "method": {"name": "r²SCAN", "program": "our DFT code", "known_error": "On compounds other than oxides and halides in our tests, it missed measured formation enthalpies by 0.06 eV per atom and volumes by 1.6% on average."}, "notes": ["A learned potential took the relaxation's first steps, and DFT finished it. No distortion of lower symmetry was looked for, except any that an order of spins or orbitals brings, so the crystal may be unstable against one.", "The values with spin–orbit coupling rest on a further run, with no atom moved and the spins started along c. All the others leave it out. In our tests on six compounds, our DFT code and VASP differed by 0.01 eV per atom on average in the coupling's effect on the formation energy.", "The hull is built from a list of measured and predicted phases of these elements, in the same method. Most of those were relaxed by a learned potential and then loosely by DFT, which in a few left the potential's cell as it was.", "In our tests the cohesive energies of 22 transition metals missed by 0.4 eV per atom on average, and a compound carries its elements' errors in proportion.", "Without spin–orbit coupling, which lowers free atoms of Tl, Pb, Bi and Po, the cohesive energy is too high.", "A label such as S1 counts that element's sites, in the structure's order.", "Our list of phases has no other structure of this formula, so none was compared.", "r²SCAN leaves the 4f electron of trivalent Ce at the Fermi level, which can make an insulator a metal. A partly filled 4f shell has several states in r²SCAN, and a calculation can end in one that is up to 0.1 eV per atom above the lowest.", "Its gap is called direct or indirect in the zone of the magnetic cell, which is twice as large as the crystal's primitive cell and folds its bands.", "r²SCAN can choose the wrong magnetic order, or give one to a crystal that really has none.", "The moment on Ce is the spin alone, without the orbital moment, which opposes the spin and is usually larger."], "caution": "Some of these results are doubtful; see the notes after them.", "values": {"formation_energy_eV_per_atom": -1.5, "energy_above_hull_meV_per_atom": 10, "cohesive_energy_eV_per_atom": 4.52, "band_gap_eV": 0.94, "gap_is_direct": true, "least_direct_gap_eV": 0.94, "density_g_per_cm3": 5.59, "volume_Å3_per_atom": 24.53, "magnetic_order": "antiferromagnetic", "kind_of_order_is_decided_in_this_method": true, "net_moment_μB_per_formula_unit": 0.0, "formation_energy_with_spin_orbit_eV_per_atom": -1.472, "band_gap_with_spin_orbit_eV": 0.88, "dimensions_of_bonding": 3, "is_polar": false, "nearest_neighbours_Å": {"Mn–S": 2.36, "Ce–S": 2.88, "Tl–S": 3.1}, "neighbours": {"Tl": "7 S at 3.10 to 3.48 Å and 3 Mn (2 at 3.50 and 1 at 3.58 Å) [1 more S at 3.89 Å]", "Ce": "7 S at 2.88 to 3.08 Å", "Mn": "4 S (1 at 2.36, 1 at 2.38 and 2 at 2.41 Å) and 3 Tl (2 at 3.50 and 1 at 3.58 Å) [MnS₄ tetrahedron, angles 102 to 125°]", "S1": "1 Mn at 2.38 Å, 3 Ce (2 at 2.91 and 1 at 2.95 Å) and 2 Tl at 3.48 Å", "S2": "2 Mn at 2.41 Å (125° apart), 2 Ce at 3.05 and 3.08 Å and 2 Tl at 3.26 Å", "S3": "1 Mn at 2.36 Å, 2 Ce at 2.88 Å and 3 Tl (1 at 3.10 and 2 at 3.33 Å)"}, "shortest_distances_of_other_pairs_Å": {"Ce–Mn": 3.7}, "lowest_mixture_of_other_formulas": [{"formula": "TlCeS2", "space_group": "R-3m", "share_of_atoms": 0.667, "formation_energy_eV_per_atom": -1.704, "structure_is_by_analogy": true}, {"formula": "MnS", "space_group": "F-43m", "share_of_atoms": 0.333, "formation_energy_eV_per_atom": -1.12, "structure_is_from": "the Materials Project"}], "energy_above_that_mixture_meV_per_atom": 10}, "structure": {"cell": {"a": 11.456, "b": 4.272, "c": 12.031}, "sites": [["Tl", "4c", 0.1615, 0.25, 0.0107], ["Ce", "4c", 0.0135, 0.25, 0.671], ["Mn", "4c", 0.2478, 0.25, 0.2965], ["S", "4c", 0.1095, 0.25, 0.4436], ["S", "4c", 0.2798, 0.25, 0.7075], ["S", "4c", 0.4515, 0.25, 0.3275]], "relaxed_in": "r²SCAN", "before_relaxation": {"source": "a calculated one from the Open Quantum Materials Database", "space_group": "Pnma", "cell": {"a": 11.471, "b": 4.293, "c": 12.121}, "sites": [["Tl", "4c", 0.1623, 0.25, 0.0101], ["Ce", "4c", 0.0189, 0.25, 0.6708], ["Mn", "4c", 0.2485, 0.25, 0.2984], ["S", "4c", 0.1095, 0.25, 0.4428], ["S", "4c", 0.2801, 0.25, 0.7059], ["S", "4c", 0.451, 0.25, 0.3297]]}}, "notes_on_the_results": {"notes": ["Through its 7 S, Tl shares faces with 2 Tl, edges with 2 Tl, 6 Ce and 3 Mn, and corners with 4 Ce and 3 Mn. Through its 7 S, Ce shares edges with 6 Tl, 4 Ce and 4 Mn, and corners with 4 Tl, 2 Ce and 1 Mn. Through its 4 S, Mn shares edges with 3 Tl and 4 Ce, and corners with 3 Tl, 1 Ce and 2 Mn (Mn–S–Mn 125°).", "The formation energy is relative to hcp Tl, fcc Ce, antiferromagnetic δ-Mn (lower in r²SCAN than its usual form) and orthorhombic S₈.", "The MnS in the mixture lies 45 meV per atom below its usual form, which is in space group Fm-3m (COD 9008675).", "The relaxed crystal is itself among the listed phases, one from OQMD.", "Beside the open 4f shell of trivalent Ce, the gap in r²SCAN usually opens at the 4f levels, and one of this size was typically a third of HSE06's in our tests."]}, "run_times": {"relaxation_and_ground_state": ["The learned potential PET-OMat, first guess at the structure, which DFT may not use (24 atoms): 9 s on 4 vCPUs (AMD EPYC).", "Our DFT code, r²SCAN single point, 46 runs (spin-polarised): from 39 s (24 atoms, 20 k-points, light settings) to 12 min (24 atoms, 96 k-points) on 16 vCPUs, summing to 3.5 h.", "Our DFT code, r²SCAN single point, 10 runs (24 atoms, 20 k-points, spin-polarised, light settings): 1.7 to 22 min each on 4 vCPUs (Intel Xeon), summing to 69 min.", "Our DFT code, r²SCAN relaxation, 3 runs (spin-polarised): from 6.1 min (24 atoms, 40 k-points, 13 steps) to 18 min (24 atoms, 84 k-points, 7 steps) on 16 vCPUs, summing to 32 min.", "Our DFT code, r²SCAN relaxation (48 atoms, 45 k-points, spin-polarised, 2 steps): 14 min on 32 vCPUs (Intel Xeon).", "Our DFT code, r²SCAN single point, with its SCF unconverged, 2 runs (24 atoms, 20 k-points, spin-polarised, light settings): 96 s to 3.0 min each on 16 vCPUs.", "Our DFT code, r²SCAN relaxation, with its SCF unconverged (48 atoms, 45 k-points, spin-polarised): 11 min on 16 vCPUs (Intel Xeon).", "Our DFT code, r²SCAN single point with band energies, 2 runs (48 atoms, 45 k-points, spin-polarised): 12 min (bands at 51 k-points) and 13 min (bands at 58 k-points) on 32 vCPUs (Intel Xeon).", "Our DFT code, r²SCAN single point with band energies (48 atoms, 12 k-points, bands at 15 k-points, spin-polarised): 6.5 min on 16 vCPUs (Intel Xeon).", "Our DFT code, r²SCAN+SOC single point with band energies (48 atoms, 12 k-points, bands at 15 k-points): 1.7 h on 16 vCPUs (Intel Xeon).", "Together these used 124 vCPU-hours."]}}